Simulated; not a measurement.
{"formula": "GeO2", "space_group": "I4_1/amd", "property": "effective masses", "method": {"name": "r²SCAN without spin–orbit coupling or phonons, as the bare bands' conductivity masses, averaged over each edge's carriers at 300 K", "program": "The DFT code and BoltzTraP2 26.3.1", "known_error": "In our tests against HSE06 with spin–orbit coupling, r²SCAN's mean masses were 8% off for the electrons of 12 semiconductors and 13% off for the holes of nine, which were mostly too light."}, "notes": ["A carrier's mass is the harmonic mean over directions.", "The distance to the next band is the least at one k-point, among the states within 0.1 eV of the edge.", "Coordinates of k are in the reciprocal axes of the conventional cell.", "The remaining notes are on the crystal's structure and ground state.", "The gap in r²SCAN is typically 20 to 30% too narrow, by our tests."], "values": {"electron_mass_mₑ": 0.3, "electron_masses_by_direction_mₑ": {"in the ab plane": 0.29, "along c": 0.32}, "electron_density_of_states_mass_mₑ": 0.29, "effective_density_of_conduction_states_at_300_K_per_cm3": 4e+18, "conduction_bottom_at": "Γ", "distance_to_the_next_conduction_band_eV": 3.05, "hole_mass_mₑ": 2.8, "hole_masses_by_direction_mₑ": {"in the ab plane": 2.2, "along c": 6.7}, "hole_density_of_states_mass_mₑ": 9.4, "effective_density_of_valence_states_at_300_K_per_cm3": 7.2e+20, "valence_top_at": "near k = (0.48, 0.48, 0.41)", "distance_to_the_next_valence_band_eV": 0.0}, "structure": {"origin_choice": 2, "cell": {"a": 3.705, "c": 9.034}, "sites": [["Ge", "4a", 0, 0.75, 0.125], ["O", "8e", 0, 0.25, 0.0821]], "relaxed_in": "r²SCAN", "starting_structure": "a calculated one from the Alexandria database"}, "ground_state": {"method": "r²SCAN", "program": "dft", "energy_above_hull_meV_per_atom": 83, "magnetic_order": "none"}, "notes_on_the_results": {"notes": ["The remaining notes are on the crystal's structure and ground state.", "The crystal lies 83 meV per atom above another structure of this formula, one from the Materials Project in space group P4_2/mnm."]}, "run_times": {"this_property": ["r²SCAN single point with band energies, 7 runs (6 atoms, 147 k-points): from 4 s (bands at 1 k-point) to 25 s (bands at 272 k-points) on 4 vCPUs (Intel Xeon), summing to 74 s.", "BoltzTraP2, band interpolation and Boltzmann transport (6 atoms, 3 bands, 691 irreducible k-points): 63 s on 4 vCPUs (AMD EPYC).", "Together these used 9.1 vCPU-minutes."]}}